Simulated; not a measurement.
{"formula": "BaYZn2Ge2", "space_group": "P6_3/mmc", "property": "plasma frequency and Fermi velocity", "method": {"name": "r²SCAN", "program": "The DFT code and BoltzTraP2 26.3.1", "known_error": "In our tests on 28 metals, its plasma frequencies missed the measured ones by 13% in the median and were mostly too high, most of all in the magnets Fe and FeSn, at 1.7 and 2.6 times the measured."}, "notes": ["BoltzTraP2 interpolated the bands from 1056 irreducible k-points. The sums over the Fermi surface are at 300 K, without spin–orbit coupling. The plasma frequency is Drude's, unscreened. All electrons are taken to have one mean free path λ, which isn't calculated. Correlations that make electrons heavier are left out.", "These are the figures of the magnetic order that is given, and can change much with that order."], "caution": "The crystal's structure or ground state is in some doubt; see the notes after the results.", "structure": {"cell": {"a": 4.26, "c": 18.04}, "sites": [["Ba", "2b", 0, 0, 0.25], ["Y", "2a", 0, 0, 0], ["Zn", "4f", "1/3", "2/3", 0.1061], ["Ge", "4f", "1/3", "2/3", 0.609]], "relaxed_in": "r²SCAN", "starting_structure": "a calculated one, made by putting other elements into a structure from the Materials Project or the Crystallography Open Database and relaxing it with the learned potential PET-OMat"}, "values": {"plasma_frequency_eV": 2.85, "rms_fermi_velocity_1e5_m_per_s": 4.47, "resistivity_times_mean_free_path_1e-16_ohm_m2": 28.9, "lowest_plasma_frequency_eV": 1.6, "highest_plasma_frequency_eV": 3.3, "resistivity_times_mean_free_path_along_best_axis_1e-16_ohm_m2": 22.0, "resistivity_times_mean_free_path_along_worst_axis_1e-16_ohm_m2": 77.6, "spin_polarisation_of_current_percent": 34}, "ground_state": {"method": "r²SCAN", "program": "dft", "energy_above_hull_meV_per_atom": 28, "magnetic_order": "ferromagnetic"}, "notes_on_the_results": {"notes": ["The plasma frequency is 3.30 eV in the ab plane and 1.60 along c, with a root mean square of 2.85.", "The resistivity times λ is 22.0 × 10⁻¹⁶ Ω m² in the ab plane and 77.6 along c, with a harmonic mean of 28.9.", "The mean plasma frequency is 2.33 eV for the majority spin and 1.63 eV for the minority spin, which add in squares. In these sums the two spins have 0.23 and 0.14 states per eV and atom, with root-mean-square velocities of 4.62 and 4.21 × 10⁵ m/s. With one relaxation time, the current's spin polarisation is 34%, in favour of the majority spin.", "The remaining notes are on the crystal's structure and ground state.", "DFT often gives a metal weak moments that the real one lacks, so this one's may not be real."]}, "run_times": {"this_property": ["r²SCAN single point with band energies, 9 runs (12 atoms, 432 k-points, spin-polarised): from 17 s (bands at 32 k-points) to 76 s (bands at 1,056 k-points) on 16 vCPUs (AMD EPYC), summing to 5.8 min.", "BoltzTraP2, band interpolation and Boltzmann transport, 5 runs (12 atoms, 16 bands): from 6 s (32 irreducible k-points) to 16 s (1,056 irreducible k-points) on 4 vCPUs (AMD EPYC), summing to 47 s.", "Together these used 96 vCPU-minutes."]}}